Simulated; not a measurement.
{"series": "ZrO2 with 2n Sc on cation sites and n W on cation sites, in a cell of 32 formula units, stress-free", "what_changes": "the number n", "about": "These values are gathered from the members' own records, and the series may have further members that aren't given here. A pair of members is compared in the methods that have both. The methods disagree on it if two put it in opposite orders, each by more than any stated margin, and it's otherwise too close to tell if one is within that margin. Signs are counted likewise. A percentage is null where the mean size is within the margin. Agreement between methods doesn't show that they're right.", "quantities": [{"quantity": "the monoclinic (P2₁/c) phase's energy over the polar phase's, in meV per formula unit", "methods_and_checks": ["DFT, from structures that the learned potential PET-MAD proposed. Each semilocal functional has its own relaxations, and any other method is a single point on those of r²SCAN+rVV10. The nearest checks against measurements follow, for r²SCAN+rVV10. The tetragonal phase's energy over the monoclinic's at 0 K, against the heats of that change in hot HfO2 and ZrO2: 28% too high on 2 values (mark 30%); the change is 98% off. This missed our marks. Whether the dopants with which one lab found a high remanent polarisation (Y, La, Sr, Ba, Nd, Sm and Er) favour polar over monoclinic HfO2, at 6.25%, more than those with a low one (Al, Ga, In, Mg, Co and Ni): 42 of 42 pairs go the right way. This met our marks. The order within either group wasn't tested. Which way HfO2's phases move with more Y, Sr, Ba, Mg or Ce, against experiment: 5 of 6 go the right way. This met our marks. The wrong one is Mg's."], "members": [{"member": "n = 0 (Zr32O64)", "r²SCAN+rVV10": -34.2, "r²SCAN": -50.4, "PBEsol": -52.7, "LDA": -39.5, "HSE06": -62.7, "RPA@r²SCAN": -39.3}, {"member": "n = 1 (Zr29Sc2WO64)", "r²SCAN+rVV10": -33.3, "r²SCAN": -48.9, "PBEsol": -51.7, "LDA": -39.1, "HSE06": -60.2}, {"member": "n = 2 (Zr26Sc4W2O64)", "r²SCAN+rVV10": -42.7, "r²SCAN": -55.8, "PBEsol": -60.4, "LDA": -50.5, "HSE06": -66.1}], "agreement": {"margin": 2.0, "all methods": {"on_each_member's_sign": {"agree": 3, "disagree": 0}, "on_each_pair's_order": {"agree": 2, "disagree": 0, "too_close_to_tell": 1}}, "r²SCAN against r²SCAN+rVV10": {"on_each_member's_sign": {"agree": 3, "disagree": 0}, "on_each_pair's_order": {"agree": 2, "disagree": 0, "too_close_to_tell": 1}, "mean_difference": -15.0, "mean_absolute_difference_as_percent_of_the_mean_size": 40.7, "mean_absolute_difference_in_changes_between_members_as_percent_of_their_mean_size": 33.0}, "PBEsol against r²SCAN+rVV10": {"on_each_member's_sign": {"agree": 3, "disagree": 0}, "on_each_pair's_order": {"agree": 2, "disagree": 0, "too_close_to_tell": 1}, "mean_difference": -18.2, "mean_absolute_difference_as_percent_of_the_mean_size": 49.5, "mean_absolute_difference_in_changes_between_members_as_percent_of_their_mean_size": 8.5}, "LDA against r²SCAN+rVV10": {"on_each_member's_sign": {"agree": 3, "disagree": 0}, "on_each_pair's_order": {"agree": 2, "disagree": 0, "too_close_to_tell": 1}, "mean_difference": -6.3, "mean_absolute_difference_as_percent_of_the_mean_size": 17.2, "mean_absolute_difference_in_changes_between_members_as_percent_of_their_mean_size": 26.6}, "HSE06 against r²SCAN+rVV10": {"on_each_member's_sign": {"agree": 3, "disagree": 0}, "on_each_pair's_order": {"agree": 2, "disagree": 0, "too_close_to_tell": 1}, "mean_difference": -26.3, "mean_absolute_difference_as_percent_of_the_mean_size": 71.5, "mean_absolute_difference_in_changes_between_members_as_percent_of_their_mean_size": 54.3}}}, {"quantity": "the tetragonal (P4₂/nmc) phase's energy over the polar phase's, in meV per formula unit", "methods_and_checks": ["DFT, from structures that the learned potential PET-MAD proposed. Each semilocal functional has its own relaxations, and any other method is a single point on those of r²SCAN+rVV10. The nearest checks against measurements follow, for r²SCAN+rVV10. The tetragonal phase's energy over the monoclinic's at 0 K, against the heats of that change in hot HfO2 and ZrO2: 28% too high on 2 values (mark 30%); the change is 98% off. This missed our marks. Whether the dopants with which one lab found a high remanent polarisation (Y, La, Sr, Ba, Nd, Sm and Er) favour polar over monoclinic HfO2, at 6.25%, more than those with a low one (Al, Ga, In, Mg, Co and Ni): 42 of 42 pairs go the right way. This met our marks. The order within either group wasn't tested. Which way HfO2's phases move with more Y, Sr, Ba, Mg or Ce, against experiment: 5 of 6 go the right way. This met our marks. The wrong one is Mg's."], "members": [{"member": "n = 0 (Zr32O64)", "r²SCAN+rVV10": 26.8, "r²SCAN": 30.4, "PBEsol": 26.0, "LDA": 10.1, "HSE06": 31.7, "RPA@r²SCAN": 24.3}, {"member": "n = 1 (Zr29Sc2WO64)", "r²SCAN+rVV10": 22.8, "r²SCAN": 24.6, "PBEsol": 23.4, "LDA": 9.8, "HSE06": 26.3}, {"member": "n = 2 (Zr26Sc4W2O64)", "r²SCAN+rVV10": -2.6, "r²SCAN": -1.6, "PBEsol": -0.7, "LDA": -9.5, "HSE06": -3.1}], "agreement": {"margin": 2.0, "all methods": {"on_each_member's_sign": {"agree": 2, "disagree": 0, "too_close_to_tell": 1}, "on_each_pair's_order": {"agree": 2, "disagree": 0, "too_close_to_tell": 1}}, "r²SCAN against r²SCAN+rVV10": {"on_each_member's_sign": {"agree": 2, "disagree": 0, "too_close_to_tell": 1}, "on_each_pair's_order": {"agree": 3, "disagree": 0}, "mean_difference": 2.13, "mean_absolute_difference_as_percent_of_the_mean_size": 12.3, "mean_absolute_difference_in_changes_between_members_as_percent_of_their_mean_size": 8.8}, "PBEsol against r²SCAN+rVV10": {"on_each_member's_sign": {"agree": 2, "disagree": 0, "too_close_to_tell": 1}, "on_each_pair's_order": {"agree": 3, "disagree": 0}, "mean_difference": 0.567, "mean_absolute_difference_as_percent_of_the_mean_size": 6.3, "mean_absolute_difference_in_changes_between_members_as_percent_of_their_mean_size": 9.2}, "LDA against r²SCAN+rVV10": {"on_each_member's_sign": {"agree": 3, "disagree": 0}, "on_each_pair's_order": {"agree": 2, "disagree": 0, "too_close_to_tell": 1}, "mean_difference": -12.2, "mean_absolute_difference_as_percent_of_the_mean_size": 70.1, "mean_absolute_difference_in_changes_between_members_as_percent_of_their_mean_size": 33.3}, "HSE06 against r²SCAN+rVV10": {"on_each_member's_sign": {"agree": 3, "disagree": 0}, "on_each_pair's_order": {"agree": 3, "disagree": 0}, "mean_difference": 2.63, "mean_absolute_difference_as_percent_of_the_mean_size": 17.0, "mean_absolute_difference_in_changes_between_members_as_percent_of_their_mean_size": 18.4}}}, {"quantity": "the polar phase's gap, in eV", "methods_and_checks": ["DFT, from structures that the learned potential PET-MAD proposed. Each semilocal functional has its own relaxations, and any other method is a single point on those of r²SCAN+rVV10. The gap counts a defect's level. The nearest checks against measurements follow. The HSE06 gap, against a film of Hf0.5Zr0.5O2: 6% too high on 1 value (mark 10%). This met our marks."], "members": [{"member": "n = 0 (Zr32O64)", "r²SCAN+rVV10": 4.4, "r²SCAN": 4.4, "PBEsol": 3.87, "LDA": 3.9, "HSE06": 5.52, "G₀W₀@r²SCAN": 5.76}, {"member": "n = 1 (Zr29Sc2WO64)", "r²SCAN+rVV10": 2.97, "r²SCAN": 3.0, "PBEsol": 2.6, "LDA": 2.57, "HSE06": 4.02}, {"member": "n = 2 (Zr26Sc4W2O64)", "r²SCAN+rVV10": 2.75, "r²SCAN": 2.79, "PBEsol": 2.38, "LDA": 2.34, "HSE06": 3.77}], "agreement": {"margin": 0.03, "all methods": {"on_each_member's_sign": {"agree": 3, "disagree": 0}, "on_each_pair's_order": {"agree": 3, "disagree": 0}}, "r²SCAN against r²SCAN+rVV10": {"on_each_member's_sign": {"agree": 3, "disagree": 0}, "on_each_pair's_order": {"agree": 3, "disagree": 0}, "mean_difference": 0.0233, "mean_absolute_difference_as_percent_of_the_mean_size": 0.7, "mean_absolute_difference_in_changes_between_members_as_percent_of_their_mean_size": 2.4}, "PBEsol against r²SCAN+rVV10": {"on_each_member's_sign": {"agree": 3, "disagree": 0}, "on_each_pair's_order": {"agree": 3, "disagree": 0}, "mean_difference": -0.423, "mean_absolute_difference_as_percent_of_the_mean_size": 12.5, "mean_absolute_difference_in_changes_between_members_as_percent_of_their_mean_size": 9.7}, "LDA against r²SCAN+rVV10": {"on_each_member's_sign": {"agree": 3, "disagree": 0}, "on_each_pair's_order": {"agree": 3, "disagree": 0}, "mean_difference": -0.437, "mean_absolute_difference_as_percent_of_the_mean_size": 12.9, "mean_absolute_difference_in_changes_between_members_as_percent_of_their_mean_size": 6.1}, "HSE06 against r²SCAN+rVV10": {"on_each_member's_sign": {"agree": 3, "disagree": 0}, "on_each_pair's_order": {"agree": 3, "disagree": 0}, "mean_difference": 1.06, "mean_absolute_difference_as_percent_of_the_mean_size": 31.5, "mean_absolute_difference_in_changes_between_members_as_percent_of_their_mean_size": 6.1}}}, {"quantity": "the barrier to uniform reversal by the tetragonal structure, in meV per formula unit", "methods_and_checks": ["DFT, from structures that the learned potential PET-MAD proposed. Each semilocal functional has its own relaxations, and any other method is a single point on those of r²SCAN+rVV10. A barrier is its top over the starting state, so it leaves out the larger climb from any lower structure on the way. Barriers have no measured values. The nearest checks against measurements follow, for r²SCAN+rVV10. The steepest slope of a uniform reversal's energy against its polarisation, on the route where it's least, against the coercive fields along c of (111) HfO2 films with Ce, Y or Zr: 7.7 times as large on 5 values (mark 50%). This missed our marks. Films switch by nuclei and moving walls."], "members": [{"member": "n = 0 (Zr32O64)", "r²SCAN+rVV10": 42.2, "r²SCAN": 40.8, "PBEsol": 41.5, "LDA": 39.0, "HSE06": 41.1, "RPA@r²SCAN": 45.6}, {"member": "n = 1 (Zr29Sc2WO64)", "r²SCAN+rVV10": 37.6, "r²SCAN": 40.7, "PBEsol": 37.1, "LDA": 36.4, "HSE06": 34.5}, {"member": "n = 2 (Zr26Sc4W2O64)", "r²SCAN+rVV10": 24.6, "r²SCAN": 19.5, "PBEsol": 25.9, "LDA": 29.9, "HSE06": 17.3}], "agreement": {"margin": 2.0, "all methods": {"on_each_member's_sign": {"agree": 3, "disagree": 0}, "on_each_pair's_order": {"agree": 2, "disagree": 0, "too_close_to_tell": 1}}, "r²SCAN against r²SCAN+rVV10": {"on_each_member's_sign": {"agree": 3, "disagree": 0}, "on_each_pair's_order": {"agree": 2, "disagree": 0, "too_close_to_tell": 1}, "mean_difference": -1.13, "mean_absolute_difference_as_percent_of_the_mean_size": 9.2, "mean_absolute_difference_in_changes_between_members_as_percent_of_their_mean_size": 46.6}, "PBEsol against r²SCAN+rVV10": {"on_each_member's_sign": {"agree": 3, "disagree": 0}, "on_each_pair's_order": {"agree": 3, "disagree": 0}, "mean_difference": 0.0333, "mean_absolute_difference_as_percent_of_the_mean_size": 2.4, "mean_absolute_difference_in_changes_between_members_as_percent_of_their_mean_size": 11.4}, "LDA against r²SCAN+rVV10": {"on_each_member's_sign": {"agree": 3, "disagree": 0}, "on_each_pair's_order": {"agree": 3, "disagree": 0}, "mean_difference": 0.3, "mean_absolute_difference_as_percent_of_the_mean_size": 9.3, "mean_absolute_difference_in_changes_between_members_as_percent_of_their_mean_size": 48.3}, "HSE06 against r²SCAN+rVV10": {"on_each_member's_sign": {"agree": 3, "disagree": 0}, "on_each_pair's_order": {"agree": 3, "disagree": 0}, "mean_difference": -3.83, "mean_absolute_difference_as_percent_of_the_mean_size": 11.0, "mean_absolute_difference_in_changes_between_members_as_percent_of_their_mean_size": 35.2}}}, {"quantity": "the barrier to uniform reversal across the cation planes, in meV per formula unit", "methods_and_checks": ["DFT, from structures that the learned potential PET-MAD proposed. Each semilocal functional has its own relaxations, and any other method is a single point on those of r²SCAN+rVV10. A barrier is its top over the starting state, so it leaves out the larger climb from any lower structure on the way. Barriers have no measured values. The nearest checks against measurements follow, for r²SCAN+rVV10. The steepest slope of a uniform reversal's energy against its polarisation, on the route where it's least, against the coercive fields along c of (111) HfO2 films with Ce, Y or Zr: 7.7 times as large on 5 values (mark 50%). This missed our marks. Films switch by nuclei and moving walls."], "members": [{"member": "n = 0 (Zr32O64)", "r²SCAN+rVV10": 129.1, "r²SCAN": 142.4, "PBEsol": 134.8, "LDA": 130.7, "HSE06": 163.8, "RPA@r²SCAN": 144.0}, {"member": "n = 1 (Zr29Sc2WO64)", "r²SCAN+rVV10": 130.0, "r²SCAN": 142.7, "PBEsol": 134.8, "LDA": 131.2, "HSE06": 163.6}, {"member": "n = 2 (Zr26Sc4W2O64)", "r²SCAN+rVV10": 143.6, "r²SCAN": 157.0, "PBEsol": 145.6, "LDA": 138.3, "HSE06": 177.9}], "agreement": {"margin": 2.0, "all methods": {"on_each_member's_sign": {"agree": 3, "disagree": 0}, "on_each_pair's_order": {"agree": 2, "disagree": 0, "too_close_to_tell": 1}}, "r²SCAN against r²SCAN+rVV10": {"on_each_member's_sign": {"agree": 3, "disagree": 0}, "on_each_pair's_order": {"agree": 2, "disagree": 0, "too_close_to_tell": 1}, "mean_difference": 13.1, "mean_absolute_difference_as_percent_of_the_mean_size": 9.8, "mean_absolute_difference_in_changes_between_members_as_percent_of_their_mean_size": 4.8}, "PBEsol against r²SCAN+rVV10": {"on_each_member's_sign": {"agree": 3, "disagree": 0}, "on_each_pair's_order": {"agree": 2, "disagree": 0, "too_close_to_tell": 1}, "mean_difference": 4.17, "mean_absolute_difference_as_percent_of_the_mean_size": 3.1, "mean_absolute_difference_in_changes_between_members_as_percent_of_their_mean_size": 25.5}, "LDA against r²SCAN+rVV10": {"on_each_member's_sign": {"agree": 3, "disagree": 0}, "on_each_pair's_order": {"agree": 2, "disagree": 0, "too_close_to_tell": 1}, "mean_difference": -0.833, "mean_absolute_difference_as_percent_of_the_mean_size": 2.0, "mean_absolute_difference_in_changes_between_members_as_percent_of_their_mean_size": 47.6}, "HSE06 against r²SCAN+rVV10": {"on_each_member's_sign": {"agree": 3, "disagree": 0}, "on_each_pair's_order": {"agree": 2, "disagree": 0, "too_close_to_tell": 1}, "mean_difference": 34.2, "mean_absolute_difference_as_percent_of_the_mean_size": 25.5, "mean_absolute_difference_in_changes_between_members_as_percent_of_their_mean_size": 7.6}}}, {"quantity": "the barrier on the lowest free path found, in meV per formula unit", "methods_and_checks": ["DFT, from structures that the learned potential PET-MAD proposed. Each semilocal functional has its own relaxations, and any other method is a single point on those of r²SCAN+rVV10. A barrier is its top over the starting state, so it leaves out the larger climb from any lower structure on the way. On a free path the rows of atoms needn't reverse in step, so its barrier depends on the cell's size. The main method is r²SCAN+rVV10. The other methods have only the saddle that is highest in the main one. Barriers have no measured values. The nearest checks against measurements follow, for r²SCAN+rVV10. The steepest slope of a uniform reversal's energy against its polarisation, on the route where it's least, against the coercive fields along c of (111) HfO2 films with Ce, Y or Zr: 7.7 times as large on 5 values (mark 50%). This missed our marks. Films switch by nuclei and moving walls."], "members": [{"member": "n = 0 (Zr32O64)", "note": "Its rows are in step at its top.", "r²SCAN+rVV10": 42.2, "r²SCAN": 40.8, "PBEsol": 41.6, "LDA": 38.3, "HSE06": 40.9}, {"member": "n = 1 (Zr29Sc2WO64)", "r²SCAN+rVV10": 32.0, "r²SCAN": 28.4, "PBEsol": 32.4, "LDA": 31.3, "HSE06": 26.7}, {"member": "n = 2 (Zr26Sc4W2O64)", "note": "Its own record lists a doubt. On the free path HSE06 has only a point at the r²SCAN+rVV10 top, and is much lower there. Its own top may lie elsewhere on that path and be higher.", "r²SCAN+rVV10": 16.5, "r²SCAN": 12.2, "PBEsol": 17.6, "LDA": 18.2, "HSE06": 9.9}], "agreement": {"margin": 2.0, "all methods": {"on_each_member's_sign": {"agree": 3, "disagree": 0}, "on_each_pair's_order": {"agree": 3, "disagree": 0}}, "r²SCAN against r²SCAN+rVV10": {"on_each_member's_sign": {"agree": 3, "disagree": 0}, "on_each_pair's_order": {"agree": 3, "disagree": 0}, "mean_difference": -3.1, "mean_absolute_difference_as_percent_of_the_mean_size": 10.3, "mean_absolute_difference_in_changes_between_members_as_percent_of_their_mean_size": 11.3}, "PBEsol against r²SCAN+rVV10": {"on_each_member's_sign": {"agree": 3, "disagree": 0}, "on_each_pair's_order": {"agree": 3, "disagree": 0}, "mean_difference": 0.3, "mean_absolute_difference_as_percent_of_the_mean_size": 2.3, "mean_absolute_difference_in_changes_between_members_as_percent_of_their_mean_size": 6.6}, "LDA against r²SCAN+rVV10": {"on_each_member's_sign": {"agree": 3, "disagree": 0}, "on_each_pair's_order": {"agree": 3, "disagree": 0}, "mean_difference": -0.967, "mean_absolute_difference_as_percent_of_the_mean_size": 6.9, "mean_absolute_difference_in_changes_between_members_as_percent_of_their_mean_size": 21.8}, "HSE06 against r²SCAN+rVV10": {"on_each_member's_sign": {"agree": 3, "disagree": 0}, "on_each_pair's_order": {"agree": 3, "disagree": 0}, "mean_difference": -4.4, "mean_absolute_difference_as_percent_of_the_mean_size": 14.6, "mean_absolute_difference_in_changes_between_members_as_percent_of_their_mean_size": 20.6}}}, {"quantity": "the polarisation that reverses by the tetragonal structure, in μC/cm²", "methods_and_checks": ["DFT, from structures that the learned potential PET-MAD proposed. Each semilocal functional has its own relaxations, and any other method is a single point on those of r²SCAN+rVV10. The nearest checks against measurements follow, for r²SCAN+rVV10. The polarisation by the tetragonal route, against spontaneous ones inferred from Y-doped HfO2 films: 12% off on 3 values (mark 20%). This met our marks. That polarisation, against √3 times the remanent one of (111) HfO2 films with Ce, Y or Zr: 2.1 times as large on 5 values (mark 20%); the changes are 46% off; 2 of 2 go the right way. This missed our marks. A remanent value counts only the part of a film that is polar and switches."], "members": [{"member": "n = 0 (Zr32O64)", "r²SCAN+rVV10": 53.7, "r²SCAN": 51.7, "PBEsol": 54.5, "LDA": 56.4}, {"member": "n = 1 (Zr29Sc2WO64)", "r²SCAN+rVV10": 53.3, "r²SCAN": 50.8, "PBEsol": 53.9, "LDA": 56.3}, {"member": "n = 2 (Zr26Sc4W2O64)", "r²SCAN+rVV10": 50.5, "r²SCAN": 47.3, "PBEsol": 51.4, "LDA": 54.4}], "agreement": {"margin": 0.3, "all methods": {"on_each_member's_sign": {"agree": 3, "disagree": 0}, "on_each_pair's_order": {"agree": 2, "disagree": 0, "too_close_to_tell": 1}}, "r²SCAN against r²SCAN+rVV10": {"on_each_member's_sign": {"agree": 3, "disagree": 0}, "on_each_pair's_order": {"agree": 3, "disagree": 0}, "mean_difference": -2.57, "mean_absolute_difference_as_percent_of_the_mean_size": 4.9, "mean_absolute_difference_in_changes_between_members_as_percent_of_their_mean_size": 37.5}, "PBEsol against r²SCAN+rVV10": {"on_each_member's_sign": {"agree": 3, "disagree": 0}, "on_each_pair's_order": {"agree": 3, "disagree": 0}, "mean_difference": 0.767, "mean_absolute_difference_as_percent_of_the_mean_size": 1.5, "mean_absolute_difference_in_changes_between_members_as_percent_of_their_mean_size": 9.4}, "LDA against r²SCAN+rVV10": {"on_each_member's_sign": {"agree": 3, "disagree": 0}, "on_each_pair's_order": {"agree": 2, "disagree": 0, "too_close_to_tell": 1}, "mean_difference": 3.2, "mean_absolute_difference_as_percent_of_the_mean_size": 6.1, "mean_absolute_difference_in_changes_between_members_as_percent_of_their_mean_size": 37.5}}}, {"quantity": "the polarisation that reverses across the cation planes, in μC/cm²", "methods_and_checks": ["DFT, from structures that the learned potential PET-MAD proposed. Each semilocal functional has its own relaxations, and any other method is a single point on those of r²SCAN+rVV10. The nearest checks against measurements follow, for r²SCAN+rVV10. The polarisation by the tetragonal route, against spontaneous ones inferred from Y-doped HfO2 films: 12% off on 3 values (mark 20%). This met our marks. That polarisation, against √3 times the remanent one of (111) HfO2 films with Ce, Y or Zr: 2.1 times as large on 5 values (mark 20%); the changes are 46% off; 2 of 2 go the right way. This missed our marks. A remanent value counts only the part of a film that is polar and switches."], "members": [{"member": "n = 0 (Zr32O64)", "r²SCAN+rVV10": 66.5, "r²SCAN": 67.8, "PBEsol": 66.2, "LDA": 66.1}, {"member": "n = 1 (Zr29Sc2WO64)", "r²SCAN+rVV10": 67.4, "r²SCAN": 69.2, "PBEsol": 67.3, "LDA": 66.9}, {"member": "n = 2 (Zr26Sc4W2O64)", "r²SCAN+rVV10": 70.3, "r²SCAN": 72.5, "PBEsol": 70.0, "LDA": 69.2}], "agreement": {"margin": 0.3, "all methods": {"on_each_member's_sign": {"agree": 3, "disagree": 0}, "on_each_pair's_order": {"agree": 3, "disagree": 0}}, "r²SCAN against r²SCAN+rVV10": {"on_each_member's_sign": {"agree": 3, "disagree": 0}, "on_each_pair's_order": {"agree": 3, "disagree": 0}, "mean_difference": 1.77, "mean_absolute_difference_as_percent_of_the_mean_size": 2.6, "mean_absolute_difference_in_changes_between_members_as_percent_of_their_mean_size": 23.7}, "PBEsol against r²SCAN+rVV10": {"on_each_member's_sign": {"agree": 3, "disagree": 0}, "on_each_pair's_order": {"agree": 3, "disagree": 0}, "mean_difference": -0.233, "mean_absolute_difference_as_percent_of_the_mean_size": 0.3, "mean_absolute_difference_in_changes_between_members_as_percent_of_their_mean_size": 5.3}, "LDA against r²SCAN+rVV10": {"on_each_member's_sign": {"agree": 3, "disagree": 0}, "on_each_pair's_order": {"agree": 3, "disagree": 0}, "mean_difference": -0.667, "mean_absolute_difference_as_percent_of_the_mean_size": 1.0, "mean_absolute_difference_in_changes_between_members_as_percent_of_their_mean_size": 18.4}}}]}